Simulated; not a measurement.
{"formula": "Ti2NiPt2CuZn2", "space_group": "P-4m2", "property": "orbital make-up of the electronic states", "method": {"name": "r²SCAN, with Löwdin's projections of the states", "program": "our DFT code", "known_error": "In our tests on 61 crystals, our DFT code and VASP agreed within 0.05 eV on a centre and 1 point on a share nine times in ten, but another choice of orbitals often changes a share by 10 to 60% of itself, and typically moves a centre by 0.1 eV, or by 0.3 for an early metal's d and 0.7 for a metal's p."}, "notes": ["Our DFT code projects the states on free atoms' orbitals, made orthogonal by Löwdin's method, and our own script averages over energy, so counts and shares are approximate.", "A shell's centre is the mean energy of the middle 80% of its filled states, over all its element's atoms, and its marks are the means around their 10% and 90% points. Its count includes its share of the bonds, so a formally empty shell has one too.", "In our tests against measurement (in arXiv:1505.05245 and arXiv:2007.11150), r²SCAN put the d states of Zn and Cd 1.6 to 3.2 eV too high.", "Energies are from the Fermi level, and states are counted down to −12 eV, or −17 for Ti 3d and Zn 3d. A shell may have gaps between its marks, so its centre is a mean and needn't be a level. Weight in a distant band can pull a mark far out, and the centre too.", "Densities of states are of both spins, and are converged to about 5%, except beside narrow peaks and in dips. Those at the Fermi level are averaged over about 0.1 eV, so beside a steep edge they take in its tail.", "The rest of the states lies in shells that aren't named, such as most elements' outer s, or in no orbital, as between the atoms. Most metals' empty p shells aren't projected on, so their neighbours' counts and shares take in part of that weight.", "These states are calculated without spin–orbit coupling, which would split Pt 5d."], "caution": "The crystal's structure or ground state is in some doubt; see the notes after the results.", "structure": {"cell": {"a": 4.269, "c": 6.112}, "sites": [["Ti", "2g", 0, 0.5, 0.2454], ["Ni", "1a", 0, 0, 0], ["Pt", "1b", 0.5, 0.5, 0], ["Pt", "1d", 0, 0, 0.5], ["Cu", "1c", 0.5, 0.5, 0.5], ["Zn", "2g", 0, 0.5, 0.7495]], "relaxed_in": "r²SCAN", "starting_structure": "a calculated one from the Open Quantum Materials Database"}, "values": {"filled_shells": {"Ti 3d": {"electrons_per_atom": 3.0, "centre_eV": -2.5, "lower_mark_eV": -5.6, "upper_mark_eV": -0.3}, "Ni 3d": {"electrons_per_atom": 8.9, "centre_eV": -2.27, "lower_mark_eV": -3.7, "upper_mark_eV": -1.1}, "Pt 5d": {"electrons_per_atom": 9.0, "centre_eV": -4.19, "lower_mark_eV": -6.1, "upper_mark_eV": -2.4}, "Cu 3d": {"electrons_per_atom": 9.7, "centre_eV": -3.32, "lower_mark_eV": -4.5, "upper_mark_eV": -2.4}, "Zn 3d": {"electrons_per_atom": 10.0, "centre_eV": -7.45, "lower_mark_eV": -7.7, "upper_mark_eV": -6.5}}, "states_at_the_fermi_level_per_eV_per_atom": 0.53, "mean_states_per_eV_per_atom_in_ranges_from_the_fermi_level": {"−1.5 to 0 eV": 0.51, "−0.3 to 0 eV": 0.48, "0 to 0.3 eV": 0.69, "0 to 1.5 eV": 0.77}, "shares_at_the_fermi_level_percent": {"Ti 3d": 51, "Ni 3d": 14, "Pt 5d": 11, "Cu 3d": 5, "the rest": 20}, "states_at_the_fermi_level_per_eV_per_atom_of_its_element": {"Ti 3d": 1.08, "Ni 3d": 0.58, "Pt 5d": 0.22, "Cu 3d": 0.2, "Zn 3d": 0.008}}, "ground_state": {"method": "r²SCAN", "program": "our DFT code", "energy_above_hull_meV_per_atom": 40, "magnetic_order": "antiferromagnetic"}, "notes_on_the_results": {"notes": ["Within 1.5 eV of the Fermi level the density of states, per eV and atom and averaged over about 0.1 eV, is highest (2.14) at +1.45 eV. Within 1.5 eV of the Fermi level it is lowest (0.24) at +0.75 eV.", "The remaining notes are on the crystal's structure and ground state.", "Only some starts reach its moments, and DFT often gives such a metal moments that the real one lacks, so this one's may not be real."]}, "run_times": {"this_property": ["Our DFT code, r²SCAN single point with density of states (16 atoms, 200 k-points, 1,500-point k-mesh for the density of states, spin-polarised): 2.2 min on 16 vCPUs (AMD EPYC)."]}}